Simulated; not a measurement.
{"formula": "ZnIn5", "space_group": "C2/m", "property": "relaxed structure and formation energy", "method": {"name": "r²SCAN", "program": "dft", "known_error": "On alloys and other crystals with few anions or none in our tests, it missed measured formation enthalpies by 0.05 eV per atom and volumes by 1.5% on average. Its competing phases and elements may have used any of our builds. Put on one zero, their energies agreed within 0.13 meV per atom in nine of ten, but about one magnetic run in fifty ended in another state."}, "notes": ["A learned potential took the relaxation's first steps, and DFT finished it. No distortion of lower symmetry was looked for, except any that an order of spins or orbitals brings, so the crystal may be unstable against one.", "The hull is built from a list of measured and predicted phases of these elements, in the same method. Most of those were relaxed by a learned potential and then loosely by DFT, which in a few left the potential's cell as it was.", "The states at the Fermi level are averaged over about 0.1 eV.", "A label such as In1 counts that element's sites, in the structure's order.", "The formation energy is relative to hcp Zn and tetragonal In.", "Our list of phases has no other structure of this formula, so none was compared."], "structure": {"cell": {"a": 13.317, "b": 3.23, "c": 7.043, "beta": 104.21}, "sites": [["Zn", "2a", 0, 0, 0], ["In", "2c", 0, 0, 0.5], ["In", "4i", 0.3322, 0, 0.6818], ["In", "4i", 0.3485, 0, 0.1468]], "relaxed_in": "r²SCAN", "before_relaxation": {"source": "a calculated one from the Alexandria database", "space_group": "C2/m", "cell": {"a": 13.348, "b": 3.439, "c": 6.842, "beta": 104.79}, "sites": [["Zn", "2a", 0, 0, 0], ["In", "2c", 0, 0, 0.5], ["In", "4i", 0.3347, 0, 0.6769], ["In", "4i", 0.3452, 0, 0.1527]]}}, "values": {"formation_energy_eV_per_atom": 0.062, "energy_above_hull_meV_per_atom": 78, "cohesive_energy_eV_per_atom": 2.18, "band_gap_eV": 0.0, "states_at_fermi_level_per_eV_per_atom": 0.42, "unenhanced_sommerfeld_coefficient_mJ_per_K2_per_mol_of_atoms": 1.0, "density_g_per_cm3": 7.23, "volume_Å3_per_atom": 24.47, "magnetic_order": "none", "dimensions_of_bonding": 3, "is_polar": false, "nearest_neighbours_Å": {"Zn–In": 2.96, "In–In": 3.23}, "neighbours": {"Zn": "10 In (4 at 2.96, 4 at 3.19 and 2 at 3.52 Å) and 2 Zn at 3.23 Å [cuboctahedron]", "In1": "10 In (6 at 3.23 and 4 at 3.26 Å) and 2 Zn at 3.52 Å [cuboctahedron]", "In2": "2 Zn at 3.19 Å and 9 In at 3.23 to 3.36 Å", "In3": "2 Zn at 2.96 Å and 9 In (5 at 3.23, 2 at 3.33 and 2 at 3.36 Å)"}, "lowest_mixture_of_other_formulas": [{"formula": "In", "space_group": "Cmce", "share_of_atoms": 0.833, "formation_energy_eV_per_atom": -0.019, "lies_below_the_elements_reference": true, "structure_is_by_analogy": true}, {"formula": "Zn", "share_of_atoms": 0.167}], "energy_above_that_mixture_meV_per_atom": 78}, "notes_on_the_results": {"notes": ["No moments survive from a start with parallel spins."]}, "run_times": {"relaxation_and_ground_state": ["The learned potential PET-MAD, first guess at the structure, which DFT may not use (6 atoms): 11 s on 4 vCPUs (AMD EPYC).", "r²SCAN single point, 3 runs (6 atoms): from 9 s (80 k-points, spin-polarised) to 14 s (240 k-points, spin-polarised, light settings) on 4 vCPUs (AMD EPYC), summing to 33 s.", "r²SCAN relaxation, 2 runs (6 atoms): 19 s (648 k-points, 13 steps) and 20 s (288 k-points, 17 steps) on 16 vCPUs (AMD EPYC).", "r²SCAN single point with band energies (6 atoms, 288 k-points, bands at 414 k-points): 6 s on 16 vCPUs (AMD EPYC).", "Together these used 15 vCPU-minutes."]}}